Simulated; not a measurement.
{"formula": "MgZnSe2", "space_group": "Pmn2_1", "property": "point defect", "of": {"defect": "Zn vacancy"}, "method": {"name": "r²SCAN+rVV10 supercell at one k-point, searched from several starting structures in PBEsol, corrected for its size, and set against HSE06's band edges", "program": "VASP 6.6.1, with our DFT code for the band edges and the permittivity, and pydefect 0.10.1 for the correction", "known_error": "This sort of defect wasn't checked systematically, but donors' levels deeper than 0.1 eV were 0.4 eV from measured ones on average, and anion vacancies' 0.6 eV, and localised holes were up to 0.8 eV too deep; formation energies were 0.5 eV off for Schottky and Frenkel pairs, nearly all in halides, and a like calculation of neutral oxygen vacancies was 0.8 eV off."}, "notes": ["Charges from +4 to −2 were calculated, in a supercell of 48 atoms whose images lie 10.0 Å apart. There, at one mean-value k-point, away from Γ, VASP relaxed 51 defect structures with PBEsol, and then, with r²SCAN+rVV10, the best at each charge that the defect held. A relaxation stops, often at its first step in the second functional, once it is predicted to gain under 4 meV more in the first or 8 meV in the second, and that gain is counted. One that runs out of steps may have up to 50 meV left. The size correction (after Kumagai and Oba) uses a static permittivity of 7.8 to 8.0 by axis.", "The remaining notes are on the crystal's structure and ground state.", "The gap in r²SCAN+rVV10 is typically 20 to 30% too narrow, by our tests."], "caution": "Some of these results are doubtful; see the notes after them.", "structure": {"cell": {"a": 4.08, "b": 8.203, "c": 5.783}, "sites": [["Mg", "2a", 0, 0.1315, 0], ["Zn", "2a", 0, 0.6188, 0.004], ["Se", "2a", 0, 0.3832, 0.264], ["Se", "2a", 0, 0.8679, 0.2374]], "relaxed_in": "r²SCAN+rVV10", "starting_structure": "a calculated one from the Alexandria database"}, "values": {"host_band_gap_eV": 2.98, "stable_charges": [2, -1, -2], "transition_levels": [{"charges": "+2/-1", "above_valence_band_eV": null, "below_conduction_band_eV": null}, {"charges": "-1/-2", "above_valence_band_eV": 1.57, "below_conduction_band_eV": 1.41, "kind": "hole localised at the defect"}], "formation_energy_with_fermi_level_at_valence_band_top_eV": {"+4": 2.47, "+3": 1.72, "+2": 1.53, "0": 2.76, "-1": 2.98, "-2": 4.54}, "formation_energy_with_fermi_level_in_mid_gap_eV": 1.49, "growth_for_these_energies": {"favours_the_defect": "most", "chemical_potentials_from_elements_at_0_K_eV": {"Zn": -1.59}, "in_equilibrium_with": ["the phases into which the crystal would decompose, in its place", "solid MgSe from the Materials Project", "solid ZnSe from the Materials Project", "solid MgSe₂ from the Materials Project"]}, "opposite_growth": {"chemical_potentials_from_elements_at_0_K_eV": {"Zn": 0.0}, "in_equilibrium_with": ["the phases into which the crystal would decompose, in its place", "elemental Zn"], "adds_to_formation_energy_eV": 1.59}, "unpaired_electrons": {"+2": 0, "-1": 1, "-2": 0}, "capture_of_a_carrier": {"charge_before": -1, "captures": "electron", "zero_phonon_line_eV": 1.41, "relaxation_energy_eV": 0.51, "mean_phonon_energy_meV": 22, "huang_rhys_factor": 23.1, "classical_barrier_to_nonradiative_capture_eV": 0.39, "emission_peak_if_radiative_eV": 0.9, "emission_width_at_300_K_eV": 0.39}}, "ground_state": {"method": "r²SCAN+rVV10", "program": "our DFT code", "energy_above_hull_meV_per_atom": 25, "magnetic_order": "none"}, "notes_on_the_results": {"notes": ["Aligned by the mean electrostatic potential, HSE06's valence-band top lies 0.34 eV below r²SCAN+rVV10's, and its conduction-band bottom 0.16 eV above r²SCAN+rVV10's, whose gap is 2.48 eV with the supercell's settings. Unless it is said below, a deep level stays put while those edges move, so its depth changes by that edge's shift.", "The level (+2/−1) isn't settled, since if the localised hole comes out too deep, it comes out too near the valence band. The crossing (+2/−2) doesn't depend on that, and lies 0.75 eV above the valence-band top. At the level (−1/−2) the hole is localised on a single Se (one with 1 Mg and 2 Zn neighbours). Its energy is taken from the orbital that it empties, in the distorted cell with that orbital filled, since r²SCAN would spread it out, and moves with the valence-band top from r²SCAN to HSE06.", "At a charge of −2, its 4 nearest Se (at first 2.46 Å away) move about 0.1 Å inwards. At a charge of +2, one Se atom nearby moves 3.1 Å, into the empty site, and then has 3 Se at 2.57 Å. At a charge of −1 the defect has the localised hole. 71% of its orbital is on one Se. The Se's 2 bonds to Zn, of 2.39 Å, lengthen by 0.11 Å, and its bond to Mg, of 2.51 Å, lengthens by 0.10 Å. The Se moves 0.31 Å relative to those neighbours.", "At a charge of 0 it or the atoms near it can rearrange, but the best such structure that was found misses being stable by 0.27 eV where it comes nearest: one Se atom nearby moves 1.1 Å towards the site, and then has 1 Se at 2.43 Å and 2 Mg at 2.65 Å.", "These energies put the crystal 25 meV per atom above its competing phases of other formulas, which is within the functional's error, so it is taken as level with them, which narrows the chemical potentials' range or fixes them.", "At a charge of −1 the defect can capture an electron from the conduction-band bottom, which frees 1.41 eV. The atoms then move, by 4.4 amu^½ Å in mass-weighted distance, and give 0.51 eV to phonons, so the emission peaks at 0.90 eV. Of that relaxation, 0.14 eV is the correction for the cell's size, mostly for the ions' polarisation beyond it. The motion and its forces are only those within the cell. By the forces that set off that motion, the phonons' mean energy is 22 meV, and so the Huang–Rhys factor is 23. That makes the band 0.25 eV wide at half its height in the cold, and 0.39 eV at 300 K. The two states' parabolas cross 0.39 eV up, which is the classical barrier to capture without light. Any error in HSE06's gap passes into these energies. Stiff modes rule the phonons' mean energy, so the Huang–Rhys factor is a lower bound. In our tests in GaN, this method's emission peaks were 0.15 to 0.9 eV too low.", "At a charge of +4 and 0 at least one starting structure didn't settle, or rearranged the whole cell, and is left out. At a charge of 0 or above, the vacancy's holes can bond the anions around it in many ways. So further starting structures brought those anions together, or moved one towards the empty site. The most promising new structures, if any, were also relaxed in r²SCAN+rVV10, and count where it finds them clearly lower. A still lower one isn't ruled out.", "These numbers aren't settled, and are only for information. Counted from the valence-band top, the runs put the level (+2/−1) at 0.48 eV.", "With the Fermi level less than 0.71 eV below the conduction-band bottom its energy is below zero, so it would form until it had pushed the Fermi level back.", "The size correction reaches 3.0 eV, so the energy at a charge of +4 and +3 is less sure. At a charge of +2 it has in effect become Se on Zn's site beside a vacancy of Se. No barrier to that change was calculated, so a plain vacancy may persist, with other levels. Only the nearest neighbours are listed, so longer bonds may be left out. HSE06 often makes so wide a gap too narrow, by a few tenths of an eV or, in the widest, by over 2 eV, so levels may lie further from one edge or both than is given, and one just inside the true gap may be missed. The edges' error also passes into the formation energies of charged states, and of those with a shallow or localised carrier.", "Another form of this crystal is 1 meV per atom lower, so this one may be unstable to a distortion that this supercell can't hold."]}, "run_times": {"this_property": ["Our DFT code, r²SCAN single point, 2 runs (8 atoms): 10 s (48 k-points) and 13 s (210 k-points) on 4 vCPUs.", "Our DFT code, r²SCAN single point with band energies, 3 runs (8 atoms): from 6 s (48 k-points, bands at 4 k-points) to 13 s (48 k-points, bands at 87 k-points) on 4 vCPUs (AMD EPYC), summing to 26 s.", "Our DFT code, HSE06 single point (8 atoms, 64 k-points): 44 s on 16 vCPUs (Intel Xeon).", "Our DFT code, r²SCAN DFPT Γ-point phonons, permittivity and Born charges with their ground state (8 atoms, 80 k-points, 350-point k-mesh for the density and further k-points of its own for the field's response): 2.2 min on 4 vCPUs (AMD EPYC 9R45).", "pydefect, finite-size charge corrections, 58 runs: 2 to 5 s each on 4 vCPUs, summing to 2.0 min.", "Its runs, timed or not, include those on the perfect crystal, and any on an element, but not those behind its hull of competing phases."]}}